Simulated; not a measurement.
{"formula": "GeP", "space_group": "I4mm", "property": "phonon-limited electrical resistivity", "method": {"name": "Harmonic phonons and their coupling to the electrons by linear response in r²SCAN, without spin–orbit coupling, and then the Boltzmann equation, whose result our own script scales to the converged plasma energy", "program": "dft", "known_error": "In our tests it gave 0.35 to 1.6 times the measured resistivities of 37 compounds, and typically 0.85 times."}, "notes": ["The mesh of phonons stands for a supercell 15 Å wide. The electrons' smearing of 0.4 eV, with which the phonons were calculated, can hide a weak charge-density wave. For the sums over the Fermi surface, the phonons and their coupling were interpolated onto a much denser mesh.", "The resistivity that is given without an axis is the inverse of the conductivity's mean over directions, the mean free path is a mean too, and the plasma energy a root mean square.", "In our tests on 20 superconductors, λ in r²SCAN was typically 1.5 times the value inferred from experiment.", "The remaining notes are on the crystal's structure and ground state.", "A real form can lie above another if it is made at high pressure or temperature. DFT can also misrank two forms, as r²SCAN puts rutile above anatase, and hcp Co above bcc."], "caution": "Some of these results are doubtful; see the notes after them.", "values": {"resistivity_300K_microohm_cm": 6.4, "resistivity_by_axis_300K_microohm_cm": {"a": 4.5, "c": 36}, "resistivity_rise_300K_percent_per_K": 0.39, "resistivity_77K_microohm_cm": 0.68, "resistivity_of_8nm_wire_along_best_of_three_axes_300K_microohm_cm": 15, "current_weighted_mean_free_path_300K_nm": 18, "drude_lifetime_300K_fs": 11, "electronic_thermal_conductivity_by_wiedemann_franz_300K_W_per_m_K": 110, "plasma_energy_eV": 8.2, "plasma_energy_by_axis_eV": {"a": 9.8, "c": 3.1}, "root_mean_square_fermi_speed_1e6_m_per_s": 1.52, "states_of_both_spins_at_fermi_level_per_eV_per_atom": 0.2, "electron_phonon_coupling_lambda": 0.36, "transport_electron_phonon_coupling": 0.41, "phonon_energy_below_which_half_of_the_transport_coupling_lies_meV": 27, "phonon_energy_below_which_half_of_the_resistivity_at_77K_lies_meV": 18}, "structure": {"cell": {"a": 3.538, "c": 5.714}, "sites": [["Ge", "2a", 0, 0, 0], ["P", "2a", 0, 0, 0.4169]], "relaxed_in": "r²SCAN", "starting_structure": "a calculated one from the Materials Project"}, "ground_state": {"method": "r²SCAN", "program": "dft", "energy_above_hull_meV_per_atom": 102, "magnetic_order": "none"}, "notes_on_the_results": {"notes": ["In μΩ cm, the resistivity is 1207 times the transport coupling, λ_tr, over the square of the plasma energy in eV, times 0.92 for how fully 300 K excites the phonons, and times 0.96 for the rest: the current favours the states that scatter least, and the bands change within kT of the Fermi level. The rise with temperature and the value at 77 K are by Ziman's formula, which at 77 K lay 10 to 80% above the full Boltzmann equation in our tests.", "The wire is a square one along a, the best of three directions at right angles, whose walls scatter every electron diffusely. Wires in other directions may differ: in our two tests on cubic metals, they gave up to 7% more in NiAl, and about twice as much in ReO₃.", "The mean free path isn't scaled to the converged plasma energy, and its convergence with the mesh for the Fermi surface wasn't checked. With an eighth of the points on the mesh for the Fermi surface, the resistivity comes out within 1%, and the wire's differs by under 1%. The full mesh's density of states is within 3% of the converged one. The phonons' own mesh wasn't refined. The phonons were calculated directly at none of the wavevectors that would double the primitive cell, so an instability there could be missed.", "The remaining notes are on the crystal's structure and ground state.", "The crystal lies 102 meV per atom above another structure of this formula, a measured one (COD 1562070) in space group C2/m, whose strongest bonds, judged by their lengths, form layers."]}, "run_times": {"this_property": ["r²SCAN single point (2 atoms, 245 k-points): 5 s on 4 vCPUs (Intel Xeon).", "r²SCAN relaxation, 2 runs (2 atoms, 3 steps): 15 s (2,400 k-points) and 17 s (19×19×19 k-mesh) on 4 vCPUs.", "r²SCAN DFPT electron–phonon coupling with its ground state, Boltzmann resistivity and Eliashberg equations (2 atoms, 2,025 k-points, 75-point q-mesh, 38,400-point fine k- and q-mesh): 22 min on 16 vCPUs (AMD EPYC).", "Together these used 5.9 vCPU-hours."]}}